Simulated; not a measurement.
{"formula": "NaCaRhH6", "space_group": "F-43m", "property": "electric field gradients and quadrupole couplings", "method": {"name": "r²SCAN", "program": "dft", "known_error": "In our tests on 74 crystals, 83 quadrupole couplings of various elements lay typically 10% from the measured ones, and within 25% four times in five, though small ones can be far off."}, "notes": ["The gradients are for atoms at rest. Vzz is the tensor's principal value of largest size. A coupling is the size of eQVzz/h, for the isotope's tabulated quadrupole moment Q (Stone, IAEA, INDC(NDS)-0833, 2021).", "Our tests had no ²H.", "The remaining notes are on the crystal's structure and ground state.", "The gap in r²SCAN is typically 20 to 30% too narrow, by our tests."], "structure": {"cell": {"a": 7.16}, "sites": [["Na", "4a", 0, 0, 0], ["Ca", "4b", 0.5, 0.5, 0.5], ["Rh", "4c", 0.25, 0.25, 0.25], ["H", "24g", 0.0193, 0.25, 0.25]], "relaxed_in": "r²SCAN", "starting_structure": "a calculated one, made by putting other elements into a structure from the Materials Project or the Crystallography Open Database and relaxing it with the learned potential PET-OMat"}, "values": {"sites": {"Na": {"Vzz_1e21_V_per_m2": 0.0}, "Ca": {"Vzz_1e21_V_per_m2": 0.0}, "Rh": {"Vzz_1e21_V_per_m2": 0.0}, "H": {"Vzz_1e21_V_per_m2": 1.0, "asymmetry": 0.16, "Vzz_axis": "along ⟨100⟩ (towards a neighbouring Rh)", "isotope": "2H", "quadrupole_coupling_size_MHz": 0.069, "highest_NQR_line_MHz": 0.055}}}, "ground_state": {"method": "r²SCAN", "program": "dft", "energy_above_hull_meV_per_atom": 0, "magnetic_order": "none"}, "run_times": {"this_property": ["r²SCAN single point with electric field gradients (9 atoms, 432 k-points): 6 s on 4 vCPUs (Intel Xeon)."]}}